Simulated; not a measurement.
{"step": "BCl2* → BCl* + Cl*", "face": "Rh(211)", "about": "Part of a network of reactions for the thermal atomic layer deposition of Rh on itself. The slab was cut from the crystal at rev-vdW-DF2's lattice (a = 3.811 Å), and is 8.4 Å thick, with its lowest 50% of atoms held. It has (111) terraces three atoms wide, between (100) steps. In rev-vdW-DF2's tests of this slab with Cl, CO and an adatom, a finer k-mesh than the energies' moved an energy of adsorption by up to 0.02 eV (1.3%), a wider cell (where the site was the same) by 0.006 eV (0.4%), and more held layers by 0.03 eV (1.7%), where the percentages are of those energies' mean size. The clean slab has no moment in rev-vdW-DF2, but r²SCAN+rVV10 has a magnetic state that is 2 meV an atom lower, which isn't used.", "method": "Plane-wave PAW DFT in our DFT code. rev-vdW-DF2 made the structures and vibrations, from starts that learned potentials proposed, and r²SCAN+rVV10, optB88-vdW and RPBE are single points on those structures. optB88-vdW is close kin to rev-vdW-DF2, so their agreement shows little, and RPBE has no dispersion, so it binds large fragments too weakly. A star marks what is adsorbed. Each fragment is alone in its cell on a clean face, where a film that grows is crowded and rough. Energies are electronic, with no zero-point energy unless they say so. The slab is Rh72, with its lowest 36 atoms held, in a cell of 1.07 nm² by 25 Å, with a dipole correction. Its k-mesh is 2×2 shifted for structures and 3×3 for energies, which are extrapolated from a Gaussian smearing of 0.2 eV. Each energy had a search for lower electronic states. rev-vdW-DF2's also tested for a magnet, and the other methods have spin only where it found one. Wavenumbers are with the slab held still, so by the reduced mass the stretch of a bond to one of its atoms is too low, by up to about half where that atom is much the lighter. Reactants and products are each at their lowest found, and apart, from runs that aren't among those timed here. Atoms count as bonded within 1.22 times the sum of their covalent radii plus 0.1 Å, and hollows of different stacking aren't told apart.", "search": "The learned potential PET-MAD began 18 scans and 40 guesses with the bonds half made, and refined the lowest, which it also tried at 24 other places. Another learned potential climbed from 32 copies of the lowest tops. DFT tried 2 of the lowest paths, and a lower one may exist. Moves between sites and conformers are taken to be faster than the step. One calculator jumped between all these structures, which is the likely cause of any warning on its trajectory's energy.", "known_errors": ["Against 15 barriers of small molecules on Ru, Rh, Ir and NiAl, derived from measurements (three are those of functionals that match molecular beams, one of them RPBE), the mean absolute error was 0.41 eV (46% of the mean size) in rev-vdW-DF2, 0.50 (55%) in r²SCAN+rVV10, 0.35 (39%) in optB88-vdW and 0.16 (18%) in RPBE. On average rev-vdW-DF2 put the 7 from the gas 0.56 eV (77%) too low, the 5 splittings on the surface 0.29 eV (31%) too low and the 3 recombinations 0.28 eV (22%) too high. In rev-vdW-DF2, 29 differences between them of over 0.2 eV (0.87 on average) were 58% off, and 86% had the right sign. So rev-vdW-DF2 missed our pass mark (0.2 eV and 25%, with differences under 50% off and 85% right in sign). RPBE met it. Trends between faces are barely tested. No measured case had a halogen, a precursor or a large ligand, or was on Mo or a silicide.", "A random 162 steps were searched again on PET-MAD alone, about three times as hard and from another seed. In rev-vdW-DF2 its top was over 0.1 eV lower (about 14% of a typical barrier) in 24, and that much higher in 11. Only 10 of the lower ones were converged saddles that lead to the products, and those were at most 0.5 eV lower.", "As a test of the program alone, VASP made r²SCAN+rVV10 single points on the same structures for 1099 steps of smaller fragments without spin. Its barriers differed from our DFT code's by a mean 0.004 eV (0.6% of their mean size), and by at most 0.03."], "outcome": "The top is a saddle that was converged on DFT's forces, with a negative curvature along its mode. DFT relaxations from its two sides gave the structures before and after it. Those could stop at 0.05 eV/Å, so either may be a shelf and no true minimum.", "top_above_the_reactants_eV": {"rev-vdW-DF2": 0.0, "r²SCAN+rVV10": 0.0, "optB88-vdW": 0.0, "RPBE": -0.01, "range": "0.01 eV, of values near zero (0.00 eV without RPBE)"}, "reaction_energy_eV": {"rev-vdW-DF2": -1.23, "r²SCAN+rVV10": -1.35, "optB88-vdW": -1.19, "RPBE": -1.38, "range": "0.19 eV, 15% of their mean size (0.16 eV without RPBE)", "signs": "agree"}, "rates": {"about": "By transition-state theory, at kT/h over the highest in free energy of the top and the two sides, with no tunnelling, diffusion or count of equivalent paths. Where two fragments meet, a constant is per site, and is to be multiplied by both coverages. The adsorbate's atoms vibrate harmonically on a rigid slab, with imaginary modes and those under 50 cm⁻¹ raised to that, which understates the entropy of what is loosely bound.", "°C": [200, 300, 400], "forward": {"rev-vdW-DF2_zero_point_change_to_the_top_eV": -0.01, "rev-vdW-DF2_prefactor_over_the_top_at_300_°C_per_s": "3.2e+12", "log10_rate_constant_per_s": {"rev-vdW-DF2": [12.6, 12.6, 12.6], "r²SCAN+rVV10": [12.6, 12.6, 12.6], "optB88-vdW": [12.6, 12.6, 12.6], "RPBE": [12.7, 12.7, 12.7], "range": [0.1, 0.1, 0.1], "range_without_RPBE": [0.0, 0.0, 0.0]}}, "backward": {"rev-vdW-DF2_zero_point_change_to_the_top_eV": -0.01, "rev-vdW-DF2_prefactor_over_the_top_at_300_°C_per_s": "2.1e+12", "log10_rate_constant_per_s": {"rev-vdW-DF2": [-0.7, 1.6, 3.2], "r²SCAN+rVV10": [-2.0, 0.5, 2.3], "optB88-vdW": [-0.3, 1.9, 3.5], "RPBE": [-2.2, 0.3, 2.1], "range": [1.9, 1.6, 1.4], "range_without_RPBE": [1.7, 1.4, 1.2]}}}, "in_rev-vdW-DF2": {"apart": {"BCl2*": "Cl to 2 Rh; B to 2 Rh; Cl to 1 Rh", "BCl*": "B to 4 Rh; Cl to 1 Rh", "Cl*": "Cl to 2 Rh"}, "along_the_path": {"before": {"eV_against_the_top_on_the_structures_mesh": 0.0, "parting_Cl1–B2_Å": 2.01, "bonded": "Cl to 2 Rh; B to 2 Rh; Cl to 1 Rh"}, "top": {"eV_against_the_top_on_the_structures_mesh": 0.0, "parting_Cl1–B2_Å": 2.12, "bonded": "Cl to 2 Rh; B to 3 Rh; Cl to 1 Rh"}, "after": {"eV_against_the_top_on_the_structures_mesh": -0.89, "parting_Cl1–B2_Å": 4.03, "bonded": "Cl to 2 Rh; B to 3 Rh"}}, "at_the_top": {"bonds_to_the_slab_Å": {"Cl1–Rh(s)": [2.48, 2.5], "B2–Rh(s)": [2.05, 2.08, 2.6], "Cl3–Rh(s)": [2.56]}, "own_bonds_Å": {"Cl1–B2": 2.12, "B2–Cl3": 1.85}, "bader_charge_e": -0.18, "bader_charges_e": {"Cl1": -0.45, "B2": 0.87, "Cl3": -0.6}, "work_function_eV": {"clean": 5.15, "with_it": 5.12}, "d_band_centre_of_the_bonded_atoms_when_clean_eV": -1.76, "largest_move_of_a_slab_atom_Å": 0.12, "wavenumbers_cm-1": "114i 86 94 128 176 198 340 392 654", "structure_Å": "Cl1 0.00 0.00 1.60; B2 0.28 1.79 0.50; Cl3 -0.36 3.05 1.70; Rh(s) -1.95 -0.21 0.05; Rh(s) 0.22 -1.92 0.05; Rh(s) -0.52 1.50 -1.36; Rh(s) -0.16 4.08 -0.64; Rh(s) 1.95 2.32 -0.61"}}, "run_times": ["a search for a fragment's poses with the learned potential PET-MAD (75 atoms): 447 s on 16 vCPUs (AMD EPYC).", "a search for a step's saddles with the learned potential PET-MAD (75 atoms): 890 s on 16 vCPUs (Intel Xeon).", "rev-vdW-DF2 search for a saddle and its ends in our DFT code, with the learned potential PET-MAD choosing the steps (75 atoms): 991 s on 16 vCPUs (Intel Xeon).", "rev-vdW-DF2 relaxation of a slab in our DFT code (72 atoms): 34 s on 16 vCPUs (AMD EPYC).", "rev-vdW-DF2 single point on a slab in our DFT code, with a search for lower electronic states, 3 runs (72 to 75 atoms): 25 to 363 s each on 16 vCPUs (AMD EPYC).", "r²SCAN+rVV10 single point on a slab in our DFT code, with a search for lower electronic states, 2 runs (72 to 75 atoms): 122 to 190 s each on 16 vCPUs (AMD EPYC).", "optB88-vdW single point on a slab in our DFT code, with a search for lower electronic states, 2 runs (72 to 75 atoms): 38 to 167 s each on 16 vCPUs (AMD EPYC, Intel Xeon).", "RPBE single point on a slab in our DFT code, with a search for lower electronic states, 2 runs (72 to 75 atoms): 29 to 47 s each on 16 vCPUs (AMD EPYC).", "searches for saddles and their ends with a learned potential, and not DFT (75 atoms): 21 s on one shared H100.", "rev-vdW-DF2 force constants of an adsorbate by finite differences in our DFT code (75 atoms): 264 s on 16 vCPUs (AMD EPYC)."]}